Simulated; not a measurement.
{"material": "amorphous SiO₂/largely crystalline HfO₂ with an oxide layer of 50% Ra and 50% Zr", "family": "dipole layers between amorphous silica and largely crystalline hafnia", "design": {"dopant": "Zr", "codopant": "Ra", "share": 50}, "added_cations_1e14_per_cm2": {"Ra": 3.63, "Zr": 3.63}, "method": "Learned potentials made this structure. NEP89 quenched the two films, and PET-MAD relaxed them, and then, with every mass set to 25 u, melted the middle of the stack at 5000 K, held it at 3200 K for 4.5 ps, cooled it to 1400 K in 9 ps and then to 100 K, and relaxed it. r²SCAN at 500 eV (PAW, Γ point, dipole correction) then relaxed it for up to 12 steps, towards 0.12 eV/Å. Atoms tagged 0 stayed where the potentials put them, and those tagged 2 moved as one body. The undoped stacks' and crystalline oxides' values were calculated beforehand in the DFT code, with the same PAW files. A threshold shift is the vacuum step of a blank, which is the same stack with a layer of HfO₂, less this stack's.", "check_against_measurements": "This method missed its check: for six elements, differences between mean shifts were 0.32 V off, where 0.25 was allowed and predicting no change gives 0.44. That supports a large change's direction, and not its size. The other quantities are unchecked. No measured shift was compared for Ra. No measured shift was compared for Zr.", "limits": "There is no silicon channel, gate metal or fixed charge, and the layer was put at the interface by hand. The potentials have no explicit long-range electrostatics. PET-MAD's energies favour large dipoles more than r²SCAN's do, so it probably exaggerates differences between layers. The slab's free faces can set its gap. The melt's height is fixed by an assumed volume for each oxide, which the added thickness mostly repeats.", "note": "This is one small glass. Its step scatters from glass to glass by 0.6 to 1.2 V, depending on the layer, so only the mean of many is a prediction. A state's shares are as the DFT code divides it among the atoms, and another division would give other shares.", "zero_of_the_shifts": "The blank only adds HfO₂ to HfO₂, which should shift nothing, yet its vacuum step lies 0.26 ± 0.05 V from that of the stack with no layer, for an unknown cause. So the zero of these shifts is unsure by about that much, and those from the blank were mostly more negative than the measured ones.", "threshold_shift_of_all_cells_V": {"mean": -0.737, "standard_error": 0.071, "cells": 128, "mean_from_the_stack_with_no_layer": -0.472}, "r2SCAN": {"vacuum_step_hafnia_less_silica_eV": 0.112, "slab_gap_eV": 3.836, "highest_filled_state_shares": {"O": 0.95, "Si": 0.0, "Hf": 0.05, "Zr": 0.0, "Ra": 0.0}, "lowest_empty_state_shares": {"O": 0.64, "Si": 0.26, "Hf": 0.02, "Zr": 0.04, "Ra": 0.03}, "threshold_shift_V": -1.903, "largest_force_left_eV_per_angstrom": 0.635, "dopants": {"Ra": {"effective_coordination_number": 6.89, "oxygen_bond_angstrom": 2.87, "share_of_its_oxygens_on_Si": 0.33, "share_of_its_oxygens_on_Hf": 0.74}, "Zr": {"effective_coordination_number": 5.06, "oxygen_bond_angstrom": 2.069, "share_of_its_oxygens_on_Si": 0.22, "share_of_its_oxygens_on_Hf": 0.72}}, "Si_O_Si_bridges": 44, "oxygens_on_one_Si": 8, "O_O_bonds": 0}, "structure_from_the_learned_potentials": {"cell_angstrom": [10.5, 10.5, 30.0], "elements": "O O Si O Si O Si O O O O Si O Si O O Si O O O O O O Si O O O O Si O O O Si Si Si O O Si O O Si O Si O O Si Si O O Si O Si Si O Si Si O O O O O O O O O O O Si O O Si Si Hf O O Hf O Hf Hf O O O O O O Hf O Hf O O O O O Hf Hf O Hf Hf O O Hf Hf O O Hf Hf Hf O O Hf O Hf O O O O O O Hf Hf O O O Hf O Hf O O O O O O O O O O O O Hf O O O Hf Hf Zr O O O O O O O Ra Zr O Zr O Zr Ra O O Ra O Ra", "tags": "11100011000100101010111111001111011110100100110001010000101110011011010122222211221222221121222212211121121121211122221212121121112111112112112111111111111111111111", "positions_angstrom": [[7.402, 2.784, 10.615], [2.89, 5.552, 9.995], [0.003, 6.095, 13.084], [10.055, 2.446, 9.217], [4.059, 4.326, 6.267], [10.076, 6.903, 8.059], [2.848, 5.942, 11.558], [8.89, 1.297, 12.666], [9.13, 8.247, 6.18], [6.52, 6.773, 8.022], [8.006, 0.011, 6.112], [4.242, 8.598, 10.854], [5.602, 4.932, 6.201], [1.937, 6.441, 5.959], [0.656, 7.808, 10.002], [5.473, 0.71, 6.85], [5.485, 4.919, 12.424], [7.048, 4.171, 8.254], [5.68, 6.115, 13.416], [9.766, 10.467, 7.965], [8.705, 0.476, 10.391], [5.619, 8.017, 10.207], [3.448, 9.461, 9.718], [3.043, 0.556, 9.62], [4.848, 3.53, 9.671], [9.619, 6.688, 11.821], [3.003, 5.303, 5.421], [2.064, 6.485, 7.585], [9.775, 10.355, 13.06], [5.82, 3.52, 13.174], [2.115, 3.225, 9.578], [3.845, 4.848, 12.213], [3.913, 1.186, 6.694], [9.7, 7.953, 10.786], [6.446, 3.878, 9.812], [9.776, 9.218, 11.88], [1.524, 5.876, 12.488], [9.46, 9.825, 6.475], [6.335, 5.047, 10.99], [7.665, 1.368, 8.307], [1.809, 9.397, 6.217], [8.254, 7.934, 9.963], [6.841, 5.403, 7.199], [6.835, 9.361, 8.226], [0.732, 0.421, 13.53], [0.912, 2.349, 10.191], [6.793, 7.977, 9.081], [0.389, 10.054, 5.692], [3.007, 0.001, 5.984], [4.882, 0.644, 12.03], [3.948, 2.685, 5.975], [3.38, 4.163, 9.283], [1.074, 7.456, 8.42], [0.328, 6.162, 5.654], [9.141, 1.09, 8.982], [9.542, 6.713, 6.532], [4.068, 1.195, 10.742], [3.537, 4.511, 7.748], [4.591, 9.545, 12.138], [6.49, 0.674, 11.84], [0.604, 2.763, 11.7], [3.166, 1.264, 8.139], [1.465, 8.93, 7.78], [4.238, 3.074, 15.468], [3.364, 7.464, 11.566], [2.218, 7.992, 5.455], [2.807, 8.499, 14.927], [7.821, 1.408, 11.372], [8.254, 5.712, 6.419], [1.508, 0.812, 10.097], [6.946, 0.243, 7.356], [5.255, 2.5, 14.325], [9.885, 8.819, 24.141], [2.881, 2.322, 22.572], [8.13, 4.726, 24.568], [8.134, 0.912, 23.053], [9.879, 2.324, 22.57], [4.632, 0.912, 23.056], [6.746, 8.032, 17.275], [8.315, 1.287, 20.669], [2.882, 7.57, 22.556], [1.133, 9.964, 24.573], [8.165, 9.52, 17.087], [8.136, 9.968, 24.574], [9.883, 5.043, 22.753], [6.384, 8.821, 24.145], [6.382, 10.297, 22.764], [1.135, 6.158, 23.036], [9.637, 9.416, 19.509], [3.365, 0.39, 15.6], [4.63, 9.968, 24.579], [1.029, 6.345, 20.882], [9.888, 7.57, 22.553], [2.884, 3.575, 24.154], [6.382, 3.579, 24.149], [8.131, 2.282, 24.525], [0.996, 10.264, 18.761], [9.881, 3.576, 24.152], [9.884, 10.297, 22.758], [9.721, 3.972, 17.906], [4.779, 0.012, 19.271], [0.198, 2.639, 16.815], [4.634, 2.28, 24.529], [0.837, 3.784, 20.197], [6.212, 7.546, 20.433], [1.133, 0.911, 23.052], [10.169, 2.239, 20.483], [10.0, 6.73, 18.614], [1.133, 7.522, 24.512], [9.978, 7.666, 20.412], [1.133, 4.72, 24.57], [3.296, 1.898, 16.996], [7.614, 1.48, 17.525], [1.272, 0.896, 16.787], [6.383, 5.044, 22.748], [8.136, 7.528, 24.507], [6.378, 2.323, 22.569], [2.885, 5.04, 22.756], [2.892, 7.31, 20.375], [8.134, 6.161, 23.034], [5.246, 9.584, 17.331], [4.634, 4.724, 24.57], [8.14, 6.842, 20.838], [2.883, 8.819, 24.144], [1.015, 0.885, 20.764], [8.198, 0.221, 18.954], [1.129, 2.277, 24.526], [4.679, 6.243, 20.937], [9.373, 2.021, 15.342], [2.033, 3.318, 17.718], [6.385, 7.573, 22.555], [4.826, 1.953, 18.221], [2.738, 5.987, 18.882], [10.096, 1.341, 18.582], [6.399, 9.87, 14.765], [6.407, 6.666, 18.651], [4.637, 7.527, 24.507], [5.413, 7.451, 15.885], [7.83, 0.561, 15.694], [2.883, 10.295, 22.76], [0.912, 5.772, 16.66], [4.668, 0.981, 20.921], [4.634, 6.159, 23.035], [4.654, 9.303, 15.475], [1.543, 9.975, 15.293], [0.68, 8.958, 16.896], [8.146, 6.862, 16.287], [6.572, 2.034, 15.1], [9.842, 4.678, 13.481], [4.376, 8.645, 20.047], [6.735, 9.391, 19.487], [1.219, 3.127, 15.058], [3.721, 3.424, 20.344], [0.888, 5.174, 18.729], [1.482, 8.643, 19.846], [10.133, 7.224, 16.506], [10.446, 7.106, 14.35], [10.468, 2.787, 13.631], [3.224, 5.732, 15.394], [9.115, 9.843, 14.436], [4.499, 1.358, 13.408], [7.168, 4.142, 17.318], [2.916, 0.302, 18.552], [7.47, 7.724, 13.543]]}, "structure_after_r2SCAN": {"cell_angstrom": [10.5, 10.5, 30.0], "elements": "O O Si O Si O Si O O O O Si O Si O O Si O O O O O O Si O O O O Si O O O Si Si Si O O Si O O Si O Si O O Si Si O O Si O Si Si O Si Si O O O O O O O O O O O Si O O Si Si Hf O O Hf O Hf Hf O O O O O O Hf O Hf O O O O O Hf Hf O Hf Hf O O Hf Hf O O Hf Hf Hf O O Hf O Hf O O O O O O Hf Hf O O O Hf O Hf O O O O O O O O O O O O Hf O O O Hf Hf Zr O O O O O O O Ra Zr O Zr O Zr Ra O O Ra O Ra", "tags": "11100011000100101010111111001111011110100100110001010000101110011011010122222211221222221121222212211121121121211122221212121121112111112112112111111111111111111111", "positions_angstrom": [[7.397, 2.797, 10.615], [2.902, 5.549, 9.958], [0.034, 6.017, 12.993], [10.055, 2.446, 9.217], [4.059, 4.326, 6.267], [10.076, 6.903, 8.059], [2.866, 5.96, 11.516], [8.857, 1.276, 12.634], [9.13, 8.247, 6.18], [6.52, 6.773, 8.022], [8.006, 0.011, 6.112], [4.236, 8.634, 10.871], [5.602, 4.932, 6.201], [1.937, 6.441, 5.959], [0.657, 7.804, 9.986], [5.473, 0.71, 6.85], [5.504, 5.195, 12.294], [7.048, 4.171, 8.254], [5.579, 6.657, 12.866], [9.766, 10.467, 7.965], [8.722, 0.467, 10.375], [5.605, 8.075, 10.187], [3.451, 9.469, 9.694], [3.023, 0.542, 9.603], [4.854, 3.514, 9.654], [9.627, 6.634, 11.757], [3.003, 5.303, 5.421], [2.064, 6.485, 7.585], [9.812, 10.366, 12.949], [5.967, 3.99, 13.303], [2.113, 3.22, 9.527], [3.885, 4.881, 12.164], [3.913, 1.186, 6.694], [9.69, 7.914, 10.75], [6.447, 3.879, 9.794], [9.734, 9.182, 11.824], [1.539, 5.802, 12.41], [9.46, 9.825, 6.475], [6.36, 5.11, 10.862], [7.665, 1.368, 8.307], [1.809, 9.397, 6.217], [8.256, 7.911, 9.919], [6.841, 5.403, 7.199], [6.835, 9.361, 8.226], [0.778, 0.421, 13.34], [0.922, 2.344, 10.158], [6.793, 7.977, 9.081], [0.389, 10.054, 5.692], [3.007, 0.001, 5.984], [4.884, 0.725, 11.948], [3.948, 2.685, 5.975], [3.388, 4.15, 9.283], [1.074, 7.456, 8.42], [0.328, 6.162, 5.654], [9.141, 1.09, 8.982], [9.542, 6.713, 6.532], [4.036, 1.237, 10.674], [3.537, 4.511, 7.748], [4.484, 9.647, 12.15], [6.471, 0.623, 11.658], [0.622, 2.769, 11.649], [3.166, 1.264, 8.139], [1.465, 8.93, 7.78], [4.333, 3.194, 15.366], [3.277, 7.513, 11.483], [2.218, 7.992, 5.455], [2.849, 8.406, 14.699], [7.814, 1.402, 11.335], [8.254, 5.712, 6.419], [1.484, 0.797, 10.052], [6.946, 0.243, 7.356], [5.374, 2.742, 14.198], [9.966, 8.766, 23.795], [2.962, 2.268, 22.226], [8.211, 4.672, 24.221], [8.215, 0.858, 22.706], [9.96, 2.27, 22.223], [4.713, 0.858, 22.709], [6.753, 8.001, 17.043], [8.405, 1.186, 20.405], [2.963, 7.516, 22.209], [1.214, 9.91, 24.227], [8.163, 9.472, 16.796], [8.217, 9.914, 24.227], [9.964, 4.989, 22.407], [6.465, 8.767, 23.799], [6.463, 10.243, 22.417], [1.216, 6.104, 22.689], [9.674, 9.289, 19.168], [3.39, 0.328, 15.271], [4.711, 9.914, 24.232], [1.125, 6.258, 20.554], [9.969, 7.516, 22.207], [2.965, 3.522, 23.807], [6.464, 3.525, 23.802], [8.212, 2.228, 24.178], [1.06, 10.217, 18.572], [9.962, 3.522, 23.805], [9.966, 10.243, 22.411], [9.792, 3.628, 18.314], [4.823, -0.034, 18.9], [0.256, 2.656, 16.735], [4.716, 2.226, 24.183], [1.122, 3.677, 20.18], [6.27, 7.478, 20.11], [1.214, 0.857, 22.705], [10.202, 2.297, 20.083], [10.106, 6.581, 18.426], [1.214, 7.468, 24.165], [10.061, 7.615, 20.128], [1.214, 4.666, 24.223], [3.291, 1.829, 16.688], [7.542, 1.394, 17.335], [1.265, 0.868, 16.51], [6.464, 4.99, 22.401], [8.217, 7.474, 24.16], [6.459, 2.269, 22.222], [2.966, 4.986, 22.409], [2.978, 7.249, 20.02], [8.215, 6.107, 22.687], [5.273, 9.543, 16.97], [4.716, 4.671, 24.223], [8.207, 6.784, 20.526], [2.964, 8.765, 23.797], [1.037, 0.85, 20.364], [8.258, 0.138, 18.7], [1.21, 2.223, 24.18], [4.731, 6.177, 20.596], [9.396, 2.129, 15.28], [2.092, 3.208, 17.601], [6.466, 7.519, 22.208], [4.823, 1.903, 17.908], [2.758, 5.975, 18.464], [10.095, 1.185, 18.249], [6.448, 9.956, 14.453], [6.404, 6.563, 18.354], [4.718, 7.473, 24.16], [5.52, 7.42, 15.577], [7.835, 0.573, 15.49], [2.964, 10.241, 22.413], [0.569, 5.205, 16.512], [4.746, 0.877, 20.577], [4.715, 6.105, 22.688], [4.707, 9.236, 15.106], [1.547, 9.844, 15.111], [0.764, 8.757, 16.662], [8.214, 6.762, 16.155], [6.678, 2.15, 14.894], [9.849, 4.626, 13.407], [4.428, 8.571, 19.663], [6.778, 9.268, 19.127], [1.379, 3.036, 14.921], [3.907, 3.376, 20.081], [0.974, 5.002, 18.687], [1.524, 8.6, 19.665], [10.163, 6.986, 16.391], [10.552, 7.023, 14.262], [10.541, 2.75, 13.592], [3.082, 5.69, 15.378], [9.242, 9.868, 14.363], [4.624, 1.7, 13.181], [7.107, 3.97, 17.131], [2.974, 0.16, 18.164], [7.683, 7.689, 13.598]]}, "run_times": ["melt and quench of 2 cells with the learned potential PET-MAD, 64 runs (164 atoms): 1,951 to 5,797 s each on 4 vCPUs (AMD EPYC, Intel Xeon).", "r²SCAN relaxation, 128 runs (164 atoms): 260 to 1,866 s each on 16 vCPUs (AMD EPYC, Intel Xeon).", "HSE06 single point, 4 runs (164 atoms): 632 to 1,075 s each on 16 vCPUs (AMD EPYC, Intel Xeon)."]}